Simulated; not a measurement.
{"formula": "CaSc2TiO6", "space_group": "R3", "property": "point defect", "of": {"defect": "Sc on Ca's site"}, "method": {"name": "HSE06 supercell at one k-point, with the atoms held where r²SCAN left them after a search in PBEsol, and corrected for its size", "program": "VASP 6.6.1, with our DFT code for the band gap and the permittivities, and pydefect 0.10.1 for the correction"}, "notes": ["Charges from +1 to −1 were calculated, in a supercell of 60 atoms whose images lie 9.5 Å apart. There, at one mean-value k-point, away from Γ, VASP relaxed ten defect structures with PBEsol, and then, with r²SCAN, the best at each charge that the defect held. A relaxation stops, often at its first step in the second functional, once it is predicted to gain under 4 meV more in the first or 8 meV in the second, and that gain is counted. One that runs out of steps may have up to 50 meV left. The size correction (after Kumagai and Oba) uses a static permittivity of 21 to 22 by axis.", "Only the nearest neighbours are listed, so longer bonds may be left out.", "In such a compound of Ti, HSE06's gap may be too wide as well as too narrow, and the levels' depths err with it.", "The remaining notes are on the crystal's structure and ground state.", "In a wide-gap oxide of Ti, V, Nb, Ta, Mo or W, the gap in r²SCAN is typically 0 to 15% below the measured edge of absorption, by our tests."], "caution": "Some of these results are doubtful; see the notes after them.", "structure": {"cell": {"a": 5.356, "c": 14.302}, "sites": [["Ca", "3a", 0, 0, 0], ["Sc", "3a", 0, 0, 0.2195], ["Sc", "3a", 0, 0, 0.7236], ["Ti", "3a", 0, 0, 0.5177], ["O", "9b", 0.0182, 0.3345, 0.1246], ["O", "9b", 0.0786, 0.7088, 0.2828]], "relaxed_in": "r²SCAN", "starting_structure": "a calculated one from the Alexandria database"}, "values": {"host_band_gap_eV": 5.21, "stable_charges": [1, 0], "further_charges_may_be_stable": true, "transition_levels": [{"charges": "+1/0", "above_valence_band_eV": 4.15, "below_conduction_band_eV": 1.06}]}, "ground_state": {"method": "r²SCAN", "program": "our DFT code", "energy_above_hull_meV_per_atom": 74, "magnetic_order": "none"}, "notes_on_the_results": {"notes": ["VASP then ran HSE06 on two of the defect's structures and on the perfect cell, with the atoms held. Those are the states that were stable in r²SCAN or might become so, with any other spin that lay lowest in PBEsol but that neither of the two could hold, and the hybrid hasn't tested any other charge. The valence-band top is the perfect cell's highest level, moved by r²SCAN's step from its k-point to the true top, and the gap of 5.2 eV is HSE06's by our DFT code.", "As the Fermi level rises through the gap, the defect's charge goes from +1 to 0. (+1/0) lies 4.15 eV above the valence-band top and 1.06 eV below the conduction-band bottom. No negative state was found to be stable in the gap (but no starting structure put a second electron into the first one's distortion).", "Counting from the valence-band top, the study from r²SCAN's energies, in the same gap, has (+1/0) at 4.10 eV. That study's energy at a charge of 0 isn't plain r²SCAN's, whose self-interaction tends to spread a carrier. The trapped electron's energy is taken from its orbital, as calculated in the same structure without that carrier.", "At a charge of +1, it has 6 O at 2.05 to 2.32 Å, where Ca had 6 O at 2.24 to 2.49 Å. At a charge of 0, with one unpaired electron and 92% of the atoms' spin on one Ti, it has 6 O at 2.05 to 2.34 Å, where Ca had 6 O at 2.24 to 2.49 Å.", "With self-interaction taken out, the study in r²SCAN traps an electron 1.11 eV from the conduction-band bottom, at a charge of 0. Methods can differ by half an eV or more on such a carrier, even on one structure.", "Where Sc has a partly filled d or f shell, its levels are less sure, since its structures and spins come from semilocal functionals, and a hybrid too can misplace such a shell. At a charge of −1 the extra electrons spread widely from each of the search's usual starting structures that settled in PBEsol, whose conduction band lies too low. A DX centre isn't ruled out."], "on_the_method": {"known_error": "This sort of defect wasn't checked systematically, but donors' levels deeper than 0.1 eV were 0.3 eV from measured ones on average, and anion vacancies' 0.5 eV."}}, "run_times": {"this_property": ["Our DFT code, r²SCAN single point (10 atoms, 98 k-points): 8 s on 4 vCPUs (Intel Xeon).", "Our DFT code, HSE06 single point with band energies (10 atoms, 50 k-points, bands at 3 k-points): 33 s on 16 vCPUs (AMD EPYC).", "Our DFT code, r²SCAN single point with band energies (10 atoms, 196 k-points, bands at 4 k-points): 16 s on 4 vCPUs (AMD EPYC).", "Our DFT code, r²SCAN DFPT Γ-point phonons, permittivity and Born charges with their ground state (10 atoms, 98 k-points, further k-points of its own for the field's response): 20 s on 16 vCPUs (AMD EPYC).", "pydefect, finite-size charge corrections, 19 runs: 2 to 3 s each on 4 vCPUs (AMD EPYC), summing to 40 s.", "Its runs, timed or not, include those on the perfect crystal, and the semilocal search for the defect's structures."]}}